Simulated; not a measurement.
{"formula": "Np2O2Cl4F", "space_group": "C2/m", "property": "relaxed structure and formation energy", "method": {"name": "r²SCAN+U (U = 1 eV on Np)", "program": "dft", "known_error": "On 18 oxides and halides of Np and Pu in our tests, each left out of the fit of its elements' energies, it missed measured formation enthalpies by 0.04 eV per atom on average, but, partly against estimated enthalpies, it put some halides 0.05 to 0.27 too low."}, "notes": ["A learned potential took the relaxation's first steps, and DFT finished it. No distortion of lower symmetry was looked for, except any that an order of spins or orbitals brings, so the crystal may be unstable against one.", "The values with spin–orbit coupling rest on a further run, with no atom moved and the spins started along c. All the others leave it out.", "The hull is built from a list of measured and predicted phases of these elements, in the same method. Most of those were relaxed by a learned potential and then loosely by DFT, which in a few left the potential's cell as it was.", "The energies of the metals with a U, and of O₂, F₂ and Cl₂, each have a shift that is fitted to measured formation enthalpies.", "In our tests on halides, partly against estimated enthalpies, the method favoured trivalent Np too much, by up to 0.25 eV per atom, which bears on the energy above the hull.", "A label such as Np1 counts that element's sites, in the structure's order.", "The formation energy is relative to Np's fitted energy, O₂'s fitted energy, Cl₂'s fitted energy and F₂'s fitted energy.", "Our list of phases has no other structure of this formula, so none was compared.", "The moments on neptunium are the spins alone, without the orbital moment, which opposes the spin and is usually as large or larger. The real moments on neptunium, and their order, may be quite different, or they may vanish.", "Neptunium has no stable isotope, so this crystal is radioactive.", "The formation energy isn't corrected for spin–orbit coupling.", "In our tests on NpO₂ and PuO₂, the gap in r²SCAN+U was 0.9 to 1.4 eV too narrow (against the measured gaps in McCleskey et al., J. Appl. Phys. 113, 013515, 2013).", "r²SCAN+U can choose the wrong magnetic order, or give one to a crystal that really has none.", "With a U, an order of the f orbitals can distort a crystal far more than it really does."], "caution": "Some of these results are doubtful; see the notes after them.", "values": {"formation_energy_eV_per_atom": -2.678, "energy_above_hull_meV_per_atom": 0, "band_gap_eV": 1.73, "gap_is_direct": false, "least_direct_gap_eV": 1.76, "density_g_per_cm3": 5.24, "volume_Å3_per_atom": 23.46, "magnetic_order": "ferromagnetic", "kind_of_order_is_decided_in_this_method": false, "net_moment_μB_per_formula_unit": 5.0, "band_gap_with_spin_orbit_eV": 1.68, "dimensions_of_bonding": 3, "is_polar": false, "nearest_neighbours_Å": {"Np–O": 1.88, "Np–F": 2.21, "Np–Cl": 2.69}, "neighbours": {"Np1": "2 O at 1.88 and 1.89 Å (180° apart), 1 F at 2.39 Å and 4 Cl (2 at 2.75 and 2 at 2.81 Å) [distorted NpO₂FCl₄ pentagonal bipyramid]", "Np2": "1 F at 2.21 Å, 2 O at 2.24 and 2.26 Å and 4 Cl (2 at 2.69 and 2 at 2.77 Å) [distorted NpFO₂Cl₄ pentagonal bipyramid]", "O1 and O2": "2 Np (1 at 1.88 to 1.89 and 1 at 2.24 to 2.26 Å) (172° apart)", "Cl1 and Cl2": "2 Np at 2.69 to 2.81 Å (109° apart)", "F": "2 Np at 2.21 and 2.39 Å (169° apart)"}, "lowest_mixture_of_other_formulas": [{"formula": "NpOCl2", "space_group": "Pbam", "share_of_atoms": 0.444, "formation_energy_eV_per_atom": -2.686, "structure_is_by_analogy": true}, {"formula": "NpO2Cl2", "space_group": "Pnma", "share_of_atoms": 0.278, "formation_energy_eV_per_atom": -2.279, "structure_is_by_analogy": true}, {"formula": "NpF4", "space_group": "C2/c", "share_of_atoms": 0.139, "formation_energy_eV_per_atom": -3.96, "structure_is_from": "OQMD"}, {"formula": "NpCl4", "space_group": "C2/m", "share_of_atoms": 0.139, "formation_energy_eV_per_atom": -2.055, "structure_is_by_analogy": true}], "energy_above_that_mixture_meV_per_atom": -16}, "structure": {"cell": {"a": 12.266, "b": 8.403, "c": 8.251, "beta": 96.73}, "sites": [["Np", "4i", 0.1852, 0, 0.2433], ["Np", "4i", 0.1868, 0, 0.7427], ["O", "4i", 0.1736, 0, 0.4698], ["O", "4i", 0.1972, 0, 0.0181], ["Cl", "8j", 0.1263, 0.3138, 0.1994], ["Cl", "8j", 0.1288, 0.3053, 0.6841], ["F", "4i", 0.0107, 0, 0.7757]], "relaxed_in": "r²SCAN+U (U = 1 eV on Np)", "before_relaxation": {"source": "a calculated one, made by putting other elements into a structure from the Materials Project or the Crystallography Open Database and relaxing it with the learned potential PET-OMat", "space_group": "Cmmm", "cell": {"a": 8.392, "b": 12.553, "c": 4.106}, "sites": [["Np", "4i", 0, 0.1839, 0], ["O", "4j", 0, 0.1831, 0.5], ["Cl", "8p", 0.1869, 0.3676, 0], ["F", "2a", 0, 0, 0]]}}, "notes_on_the_results": {"notes": ["The crystal's relaxation began in space group Cmmm with 9 atoms in the primitive cell, and didn't keep that symmetry.", "Through its 2 O, 4 Cl and 1 F, each Np shares edges with 2 Np, and corners with 3 Np.", "The NpCl₄ in the mixture lies 8 meV per atom below a measured form, which is in space group I4_1/amd (COD 4031207).", "The magnetic order is undecided, since the lowest states are too close to rank with confidence.", "The gap depends on the order: in r²SCAN+U and on the same k-points, another state, with opposed spins and no net moment, has a gap that is 0.14 eV wider.", "Occupations of the f shells' natural orbitals, out of 1 for each spin, with U = 1 eV on Np: Np2, majority 0.99 × 3, 0.13, 0.12, 0.07, 0.04 and minority 0.11, 0.08, 0.05 × 2, 0.04, 0.02 × 2; Np1, majority 1.00, 0.99, 0.47, 0.23, 0.21, 0.05, 0.04 and minority 0.36, 0.16, 0.15, 0.05, 0.04, 0.01 × 2. These 5f orbitals are found without spin–orbit coupling, which would mix them, so the real states are combinations of them.", "The electrons with a U may settle in several states, and this is the lowest that a search found in this cell. The orbitals with a U have less symmetry than the starting structure, and the atoms were free to follow.", "The band gap is indirect, from a point near k = (0.78, 0.25, −0.33) to Γ. Both edges of the gap belong to the majority spin. The least direct gap within one spin lies at Γ. Here k is in the reciprocal axes of the conventional cell."]}, "run_times": {"relaxation_and_ground_state": ["r²SCAN+U single point, 17 runs: from 36 s (9 atoms, 54 k-points, spin-polarised) to 3.5 min (9 atoms, 96 k-points, spin-polarised, light settings) on 4 vCPUs (Intel Xeon), summing to 32 min.", "r²SCAN+U single point, 30 runs (spin-polarised): from 17 s (18 atoms, 48 k-points, light settings) to 13 min (36 atoms, 50 k-points) on 16 vCPUs, summing to 68 min.", "r²SCAN+U search for the lowest filling of the orbitals, 3 runs (spin-polarised, light settings): from 81 s to 3.9 min (both of those: 9 atoms, 12 k-points) on 4 vCPUs (Intel Xeon), summing to 8.8 min.", "r²SCAN+U relaxation, 5 runs (spin-polarised): from 73 s (9 atoms, 175 k-points, 4 steps) to 8.9 min (36 atoms, 24 k-points, 15 steps) on 16 vCPUs, summing to 24 min.", "r²SCAN+U single point with band energies, 3 runs (18 atoms, spin-polarised): from 78 s (18 k-points, bands at 17 k-points) to 3.3 min (100 k-points, bands at 76 k-points) on 16 vCPUs (Intel Xeon), summing to 7.0 min.", "r²SCAN+U+SOC single point with band energies (18 atoms, 18 k-points, bands at 17 k-points): 6.0 min on 16 vCPUs (Intel Xeon).", "Together these used 31 vCPU-hours."]}}